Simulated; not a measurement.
{"formula": "Ca4SbS2", "space_group": "Cmcm", "property": "refractive index and optical absorption", "method": {"name": "r²SCAN+rVV10 by independent particles, moved to HSE06's gap, without excitons, local fields, phonons or spin–orbit coupling", "program": "dft", "known_error": "We have no test on magnets, and in our tests on 54 other crystals with direct gaps over 1.2 eV, it missed the refractive index measured below the gap by 3% on average."}, "notes": ["In a magnet one shift for all transitions is crude, and those within an ion's own shell, which colour many such crystals, are missing. If p, d or f levels of Sb form a band edge, spin–orbit coupling mixes them, which can brighten a weak or forbidden transition, though not one that parity forbids, and can shrink the spread between polarisations.", "The onsets share the error of HSE06's gap. We have no test on such magnets, and in our tests on 44 magnetic insulators of 3d metals HSE06 missed the measured gap by 0.7 eV on average.", "The remaining notes are on the crystal's structure and ground state.", "r²SCAN+rVV10 can choose the wrong magnetic order, or give one to a crystal that really has none."], "caution": "Some of these results are doubtful; see the notes after them.", "structure": {"cell": {"a": 4.205, "b": 13.27, "c": 13.583}, "sites": [["Ca", "4a", 0, 0, 0], ["Ca", "4c", 0, 0.4371, 0.25], ["Ca", "8f", 0, 0.2676, 0.6213], ["Sb", "4c", 0, 0.11, 0.25], ["S", "8f", 0, 0.3669, 0.0559]], "relaxed_in": "r²SCAN+rVV10", "starting_structure": "a calculated one from the Alexandria database"}, "values": {"refractive_index_at_long_wavelengths": 2.82, "electronic_permittivity": 7.97, "refractive_index_at_589_nm": 2.45, "refractive_index_at_589_nm_by_polarisation": {"along a": 2.51, "along b": 2.35, "along c": 2.47}, "birefringence_at_long_wavelengths": 0.197, "birefringence_at_589_nm": 0.163, "abbe_number": null, "onset_of_direct_absorption_at_1_per_μm_eV": 1.0, "onset_above_band_gap_eV": 0.29, "onset_of_direct_absorption_at_10_per_μm_eV": 1.28, "direct_absorption_at_589_nm_per_μm": 10, "efficiency_of_an_ideal_solar_cell_0.5_μm_thick_by_direct_absorption_percent": 19.3}, "ground_state": {"method": "r²SCAN+rVV10", "program": "dft", "energy_above_hull_meV_per_atom": 75, "magnetic_order": "antiferromagnetic"}, "notes_on_the_results": {"notes": ["Every transition is moved up by 0.30 eV, which makes the least direct gap 0.90 eV, as in HSE06. The band gap in HSE06 is 0.71 eV, and without phonons nothing is absorbed between the two.", "The transition across r²SCAN+rVV10's least direct gap is weak: its Kane energy 2|p|²/m is 0.16 eV, as a mean over polarisations (0.00 along a, 0.48 along b and 0.00 along c). The first transition at that point whose mean Kane energy is 1 eV or more lies 1.38 eV higher.", "Some polarisation reaches 1 per μm at 0.92 eV, and at 1.11 eV all of them do, a spread of 0.19 eV. By axis, it is first reached at 1.06 eV along a, 0.92 eV along b and 1.11 eV along c.", "Up to 8 eV, the mean ε₂, smoothed by 0.1 eV, has peaks of 6.5 at 1.4 eV, 7.7 at 4.6 eV and 6.8 at 5.3 eV.", "Light of 589 nm lies above the direct gap, so the index there is the real part of a complex one, which we haven't tested and which can change fast with the wavelength. The mean index rises by 0.3562 from 656 to 486 nm, for an Abbe number of 4.1, which doesn't count, since the crystal absorbs at or near those wavelengths.", "Sunlight (AM1.5G) offers 60.2 mA/cm² above the band gap of 0.71 eV, of which a film 500 nm thick on a mirror, with no reflection at its front, absorbs 49.1 by direct transitions. With only the radiative loss of a perfect absorber with that gap, a film's efficiency would be 19.3%.", "The remaining notes are on the crystal's structure and ground state.", "In r²SCAN+rVV10, a gap as narrow as this crystal's is often half the real one, or less."]}, "run_times": {"this_property": ["HSE06 single point with band energies (28 atoms, 12 k-points, bands at 6 k-points, spin-polarised): 55 s on 32 vCPUs (Intel Xeon).", "r²SCAN+rVV10 single point with independent-particle optics (28 atoms, 120 k-points, 349 bands, k·p interpolation between the k-points, spin-polarised): 6.8 min on 16 vCPUs (Intel Xeon).", "r²SCAN+rVV10 single point with independent-particle optics (28 atoms, 120 k-points, 1 k-point for the optics, 123 empty bands, spin-polarised): 1.8 min on 16 vCPUs (Intel Xeon).", "Together these used 2.8 vCPU-hours."]}}